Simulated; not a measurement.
{"material": "MoTeS on WS₂", "family": "stacked monolayers of transition-metal dichalcogenides", "design": {"first": "WS2", "second": "MoTeS"}, "what": "The band offsets of one monolayer on another. The barrier for an electron is the second sheet's conduction edge less the first's, and for a hole the first's valence edge less the second's. Where a sheet's two faces are of different elements, the one named last faces the other sheet. A polar sheet's free structure may be given either way up. No sheet's stability was tested. Structures are Cartesian, in Å.", "method": "Each free sheet is relaxed in r²SCAN+rVV10 within its structure type, after a rough relaxation in PBEsol. Its band edges against the vacuum are HSE06's, with r²SCAN's shift by spin–orbit coupling. A slightly strained common cell, relaxed in r²SCAN+rVV10, adds the dipole that joining makes. It stands for a twisted or incommensurate stack, on which the spacing and binding depend. The sheets' mixing of states and screening of each other are left out, as are excitons, and an alloy is one ordered cell. All is in VASP, without spin polarisation.", "check_against_measurements": {"summary": "Five measured barriers for electrons, all between dichalcogenides of Mo, W or Pt, were missed by 0.07 eV on average, and the difference between two that share a sheet by 0.13 eV, against 0.29 for predicting no change. Three are differences of excitons' energies that neglect their binding, so are probably too small (Baranowski 2017, Catanzaro 2023, Zhao 2024), one is converted from a valence offset (Li 2021, with Goryca 2019's gaps), and the only one from tunnelling spectra was missed by 0.26 eV (Zhang 2025). No polar sheet, no sheet of Zr, Hf or Pd, and no gap or binding energy was checked.", "properties": {"barrier for electrons": {"bar": "missed, with only five measured junctions and four independent changes, where it asks for six of each (their error in a change was 0.13 eV, against 0.29 for predicting none)", "least_change_taken_as_resolved": "0.3 eV"}}, "failed": {"barrier for holes": "an error in a change of 1.12 eV, against a bar of 0.35 and 1.07 for predicting no change, mostly through three doubtful measurements among nine"}}, "first": {"name": "WS2", "formula": "WS2", "structure_type": "trigonal prisms, like MoS₂", "edges_against_the_facing_vacuum_eV": {"r2SCAN": {"valence": -5.894, "conduction": -3.929}, "HSE06": {"valence": -6.093, "conduction": -3.777}, "HSE06_with_spin_orbit_shift": {"valence": -5.878, "conduction": -3.834}}, "edges_in_this_cell's_zone": ["K", "K"], "gap_eV": 2.044, "least_direct_gap_eV": 2.044, "vacuum_rise_from_far_to_facing_side_eV": -0.0, "before_relaxing": {"symbols": ["S", "W", "S"], "cell": [[3.1702, 0.0, 0.0], [-1.5851, 2.745474, 0.0], [0.0, 0.0, 17.166287]], "positions": [[0.0, 1.830316, 7.0], [0.0, 0.0, 8.583144], [0.0, 1.830316, 10.166287]]}, "relaxed": {"symbols": ["S", "W", "S"], "cell": [[3.173337, 0.0, 0.0], [-1.586668, 2.74819, 0.0], [0.0, 0.0, 17.126216]], "positions": [[-0.0, 1.832127, 7.0], [-0.0, 0.0, 8.563108], [-0.0, 1.832127, 10.126216]]}}, "second": {"name": "MoTeS", "formula": "MoTeS", "structure_type": "trigonal prisms, like MoS₂", "edges_against_the_facing_vacuum_eV": {"r2SCAN": {"valence": -6.036, "conduction": -4.918}, "HSE06": {"valence": -6.316, "conduction": -4.807}, "HSE06_with_spin_orbit_shift": {"valence": -6.302, "conduction": -4.812}}, "edges_in_this_cell's_zone": ["0.06 Å⁻¹ from Γ", "K"], "gap_eV": 1.49, "least_direct_gap_eV": 1.747, "vacuum_rise_from_far_to_facing_side_eV": 1.564, "before_relaxing": {"symbols": ["S", "Mo", "Te"], "cell": [[3.1571, 0.0, 0.0], [-1.57855, 2.734129, 0.0], [0.0, 0.0, 17.622371]], "positions": [[-0.0, 1.822753, 7.0], [0.0, 0.0, 8.576602], [-0.0, 1.822753, 10.622371]]}, "relaxed": {"symbols": ["S", "Mo", "Te"], "cell": [[3.353592, 0.0, 0.0], [-1.676796, 2.904296, 0.0], [0.0, 0.0, 17.358721]], "positions": [[-0.0, 1.936197, 7.0], [-0.0, 0.0, 8.468787], [-0.0, 1.936197, 10.358721]]}}, "alignment": "type II, with electrons in MoTeS and holes in WS₂, 1.12 eV apart", "barriers_from_first_into_second_eV": {"electron": -0.924, "hole": 0.37}, "stack": {"principal_strains": [[0.0077, 0.0077], [-0.0075, -0.0075]], "spacing_A": 3.368, "rigid_binding_meV_per_A2": 17.8, "rise_of_second_sheet_by_the_dipole_eV": 0.054, "before_relaxing": {"symbols": ["S", "W", "S", "S", "W", "S", "S", "W", "S", "S", "W", "S", "S", "W", "S", "S", "W", "S", "S", "W", "S", "S", "W", "S", "S", "W", "S", "S", "W", "S", "S", "W", "S", "S", "W", "S", "S", "W", "S", "S", "Mo", "Te", "S", "Mo", "Te", "S", "Mo", "Te", "S", "Mo", "Te", "S", "Mo", "Te", "S", "Mo", "Te", "S", "Mo", "Te", "S", "Mo", "Te", "S", "Mo", "Te", "S", "Mo", "Te", "S", "Mo", "Te", "S", "Mo", "Te"], "cell": [[11.52974, 0.0, 0.0], [5.764871, 9.985048, 0.0], [0.0, 0.0, 23.886937]], "positions": [[10.199386, 7.936833, 7.0], [8.869031, 9.216968, 8.563108], [10.199386, 7.936833, 10.126216], [13.303547, 7.168753, 7.0], [11.973192, 8.448887, 8.563108], [13.303547, 7.168753, 10.126216], [4.877968, 6.400672, 7.0], [15.077352, 7.680806, 8.563108], [4.877968, 6.400672, 10.126216], [7.982128, 5.632591, 7.0], [6.651774, 6.912726, 8.563108], [7.982128, 5.632591, 10.126216], [11.086289, 4.864511, 7.0], [9.755934, 6.144645, 8.563108], [11.086289, 4.864511, 10.126216], [2.66071, 4.09643, 7.0], [12.860095, 5.376565, 8.563108], [2.66071, 4.09643, 10.126216], [5.764871, 3.328349, 7.0], [4.434516, 4.608484, 8.563108], [5.764871, 3.328349, 10.126216], [8.869031, 2.560269, 7.0], [7.538676, 3.840403, 8.563108], [8.869031, 2.560269, 10.126216], [11.973192, 1.792188, 7.0], [10.642837, 3.072323, 8.563108], [11.973192, 1.792188, 10.126216], [3.547613, 1.024108, 7.0], [2.217258, 2.304242, 8.563108], [3.547613, 1.024108, 10.126216], [6.651773, 0.256027, 7.0], [5.321418, 1.536161, 8.563108], [6.651773, 0.256027, 10.126216], [15.520805, 9.472995, 7.0], [8.425579, 0.768081, 8.563108], [15.520805, 9.472995, 10.126216], [7.095226, 8.704914, 7.0], [0.0, 0.0, 8.563108], [7.095226, 8.704914, 10.126216], [13.761364, 6.826699, 13.528216], [14.722175, 8.490874, 14.997003], [13.761364, 6.826699, 16.886937], [10.878929, 5.162524, 13.528216], [11.83974, 6.826699, 14.997003], [10.878929, 5.162524, 16.886937], [10.878928, 1.834175, 13.528216], [11.83974, 3.498349, 14.997003], [10.878928, 1.834175, 16.886937], [7.996494, 6.826699, 13.528216], [8.957305, 8.490874, 14.997003], [7.996494, 6.826699, 16.886937], [7.996494, 3.49835, 13.528216], [8.957305, 5.162524, 14.997003], [7.996494, 3.49835, 16.886937], [7.996493, 0.17, 13.528216], [8.957305, 1.834175, 14.997003], [7.996493, 0.17, 16.886937], [5.114059, 5.162524, 13.528216], [6.07487, 6.826699, 14.997003], [5.114059, 5.162524, 16.886937], [5.114058, 1.834175, 13.528216], [6.07487, 3.498349, 14.997003], [5.114058, 1.834175, 16.886937], [10.878929, 8.490874, 13.528216], [6.07487, 0.17, 14.997003], [10.878929, 8.490874, 16.886937], [2.231624, 3.49835, 13.528216], [3.192435, 5.162524, 14.997003], [2.231624, 3.49835, 16.886937], [2.231623, 0.17, 13.528216], [3.192435, 1.834175, 14.997003], [2.231623, 0.17, 16.886937], [5.114059, 8.490874, 13.528216], [0.31, 0.17, 14.997003], [5.114059, 8.490874, 16.886937]]}, "relaxed": {"symbols": ["S", "W", "S", "S", "W", "S", "S", "W", "S", "S", "W", "S", "S", "W", "S", "S", "W", "S", "S", "W", "S", "S", "W", "S", "S", "W", "S", "S", "W", "S", "S", "W", "S", "S", "W", "S", "S", "W", "S", "S", "Mo", "Te", "S", "Mo", "Te", "S", "Mo", "Te", "S", "Mo", "Te", "S", "Mo", "Te", "S", "Mo", "Te", "S", "Mo", "Te", "S", "Mo", "Te", "S", "Mo", "Te", "S", "Mo", "Te", "S", "Mo", "Te", "S", "Mo", "Te"], "cell": [[11.52974, 0.0, 0.0], [5.764871, 9.985048, 0.0], [0.0, 0.0, 23.854266]], "positions": [[10.199485, 7.935487, 7.000512], [8.868342, 9.217439, 8.555937], [10.197415, 7.934676, 10.107986], [13.302144, 7.169206, 7.000195], [11.972017, 8.449376, 8.555105], [13.300348, 7.170507, 10.105347], [4.878322, 6.401289, 7.00081], [15.077439, 7.681436, 8.555205], [4.876406, 6.402989, 10.111462], [7.982741, 5.632669, 7.000864], [6.652295, 6.913047, 8.556255], [7.981815, 5.629886, 10.111087], [11.087281, 4.865477, 7.0], [9.755311, 6.144189, 8.554929], [11.08716, 4.862614, 10.103702], [2.660362, 4.097107, 7.000381], [12.860203, 5.376842, 8.553828], [2.662589, 4.098925, 10.107179], [5.764833, 3.328457, 7.001444], [4.435565, 4.609524, 8.556069], [5.765669, 3.328779, 10.114631], [8.869277, 2.559694, 7.00079], [7.539066, 3.839509, 8.55658], [8.870651, 2.558477, 10.111869], [11.97186, 1.791002, 7.000902], [10.642946, 3.071018, 8.554368], [11.976769, 1.7926, 10.110073], [3.546863, 1.024187, 7.000933], [2.217532, 2.30473, 8.555077], [3.549062, 1.024517, 10.112729], [6.651294, 0.255451, 7.000955], [5.320945, 1.536561, 8.556807], [6.650038, 0.256437, 10.112377], [15.522419, 9.47235, 7.001167], [8.425119, 0.767224, 8.555767], [15.519095, 9.474725, 10.112721], [7.094819, 8.70662, 7.001287], [6.2e-05, -0.000236, 8.558714], [7.094907, 8.703849, 10.113633], [13.764534, 6.824457, 13.483425], [14.722909, 8.491349, 14.954019], [13.76113, 6.826683, 16.854141], [10.877462, 5.164663, 13.485353], [11.840085, 6.827181, 14.955124], [10.879096, 5.162538, 16.854266], [10.875234, 1.834433, 13.478183], [11.839079, 3.497972, 14.954786], [10.879117, 1.834337, 16.853801], [7.997249, 6.828987, 13.477479], [8.957373, 8.491112, 14.953671], [7.996578, 6.826631, 16.853735], [7.994348, 3.49958, 13.476486], [8.956034, 5.163109, 14.954724], [7.996679, 3.498433, 16.853844], [7.998007, 0.170611, 13.476385], [8.956823, 1.834873, 14.95454], [7.99648, 0.169889, 16.853798], [5.115057, 5.159116, 13.476994], [6.074392, 6.826586, 14.953363], [5.113877, 5.162702, 16.853787], [5.115158, 1.833442, 13.47517], [6.074323, 3.497995, 14.95491], [5.113953, 1.834187, 16.853785], [10.882728, 8.493755, 13.480283], [6.075696, 0.170495, 14.954903], [10.878883, 8.490585, 16.853977], [2.230068, 3.494949, 13.481751], [3.192574, 5.161525, 14.954839], [2.231512, 3.498602, 16.854067], [2.231766, 0.170477, 13.475805], [3.192637, 1.83309, 14.954381], [2.231607, 0.170002, 16.853621], [5.115122, 8.489509, 13.475738], [0.309893, 0.169903, 14.953013], [5.113969, 8.49091, 16.853579]]}}, "run_times": ["r²SCAN+rVV10 relaxation of a free sheet in VASP, on 10×10 k-points, 2 runs (3 atoms): 177 to 472 s each on 16 vCPUs (AMD EPYC, Intel Xeon).", "r²SCAN and HSE06 bands of a free sheet in VASP, on 18×18 k-points, 2 runs (3 atoms): 262 to 328 s each on 16 vCPUs (AMD EPYC, Intel Xeon).", "r²SCAN bands of a free sheet with spin–orbit coupling in VASP, on 36×36 k-points, 2 runs (3 atoms): 400 to 470 s each on 16 vCPUs (AMD EPYC, Intel Xeon).", "r²SCAN+rVV10 search for the stack's spacing in VASP, on 2×2 k-points (75 atoms): 956 s on 60 vCPUs (Intel Xeon).", "r²SCAN+rVV10 relaxation of the stack in VASP, on 2×2 k-points (75 atoms): 685 s on 60 vCPUs (Intel Xeon).", "r²SCAN+rVV10 energy and dipole of the stack in VASP, on 2×2 k-points (75 atoms): 450 s on 60 vCPUs (Intel Xeon).", "r²SCAN+rVV10 energy and dipole of the stack's lower sheet in VASP, on 2×2 k-points (39 atoms): 330 s on 60 vCPUs (AMD EPYC).", "r²SCAN+rVV10 energy and dipole of the stack's upper sheet in VASP, on 2×2 k-points (36 atoms): 344 s on 60 vCPUs (AMD EPYC)."]}